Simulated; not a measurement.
{"formula": "CsHoBeS3", "space_group": "Cmcm", "property": "relaxed structure and formation energy", "method": {"name": "r²SCAN+rVV10", "program": "our DFT code"}, "notes": ["A learned potential took the relaxation's first steps, and DFT finished it. No distortion of lower symmetry was looked for, except any that an order of spins or orbitals brings, so the crystal may be unstable against one.", "The hull is built from a list of measured and predicted phases of these elements, in the same method. Most of those were relaxed by a learned potential and then loosely by DFT, which in a few left the potential's cell as it was.", "A label such as S1 counts that element's sites, in the structure's order.", "The formation energy is relative to bcc Cs, hcp Ho (taken without spin, though weak 5d moments would lower that metal by about 20 meV per atom in r²SCAN with 4f frozen), hcp Be and orthorhombic S₈.", "Our list of phases has no other structure of this formula, so none was compared.", "Ho is calculated as trivalent, with its 4f electrons held in the core, so their moment and levels are left out. Its PAW file is pslibrary's, regenerated with an added f projector that was set by agreement with VASP.", "Holding 4f in the core leaves false steps in formation energy from one lanthanide to the next. The energy above the hull mostly cancels these steps. A frozen 4f shell overstates the lanthanides' contraction. In our r²SCAN tests against measured cells, insulators' volumes were typically 2% too large with Pr or Nd and 1 to 2% too small with Dy to Tm, against 0.5% too large with Y, La or Lu.", "The gap in r²SCAN+rVV10 is usually too narrow, but the 4f levels that are left out, above all Pr's and Tb's, can really lie inside a wide gap, and make the real one narrower still."], "values": {"formation_energy_eV_per_atom": -1.843, "energy_above_hull_meV_per_atom": 23, "band_gap_eV": 2.95, "gap_is_direct": false, "least_direct_gap_eV": 3.02, "density_g_per_cm3": 4.4, "volume_Å3_per_atom": 25.35, "magnetic_order_without_4f_moments": "none", "dimensions_of_bonding": 3, "is_polar": false, "nearest_neighbours_Å": {"Be–S": 2.08, "Ho–S": 2.67, "Cs–S": 3.51}, "neighbours": {"Cs": "8 S (6 at 3.51 and 2 at 3.86 Å) and 2 Cs at 3.87 Å", "Ho": "6 S (2 at 2.67 and 4 at 2.70 Å) [HoS₆ octahedron, angles 83 to 97°]", "Be": "4 S (2 at 2.08 and 2 at 2.34 Å, the nearest two 119° apart) [BeS₄ tetrahedron, uneven bonds, angles 107 to 119°]", "S1": "2 Be at 2.34 Å (111° apart), 2 Ho at 2.67 Å and 2 Cs at 3.51 Å", "S2": "1 Be at 2.08 Å, 2 Ho at 2.70 Å and 3 Cs (2 at 3.51 and 1 at 3.86 Å)"}, "shortest_distances_of_other_pairs_Å": {"Ho–Be": 3.29, "Ho–Ho": 3.87, "Be–Be": 3.87, "Cs–Be": 3.9}, "lowest_mixture_of_other_formulas": [{"formula": "CsHoS2", "space_group": "P6_3/mmc", "share_of_atoms": 0.667, "formation_energy_eV_per_atom": -2.181, "structure_is_from": "the Materials Project"}, {"formula": "BeS", "space_group": "F-43m", "share_of_atoms": 0.333, "formation_energy_eV_per_atom": -1.237, "structure_is_from": "the Materials Project"}], "energy_above_that_mixture_meV_per_atom": 23}, "structure": {"cell": {"a": 3.865, "b": 15.254, "c": 10.317}, "sites": [["Cs", "4c", 0, 0.2642, 0.25], ["Ho", "4a", 0, 0, 0], ["Be", "4c", 0, 0.5425, 0.25], ["S", "4c", 0, 0.956, 0.25], ["S", "8f", 0, 0.3877, 0.5762]], "relaxed_in": "r²SCAN+rVV10", "before_relaxation": {"source": "a calculated one from the Open Quantum Materials Database", "space_group": "Cmcm", "cell": {"a": 3.888, "b": 15.521, "c": 10.403}, "sites": [["Cs", "4c", 0, 0.2614, 0.25], ["Ho", "4a", 0, 0, 0], ["Be", "4c", 0, 0.5397, 0.25], ["S", "4c", 0, 0.9548, 0.25], ["S", "8f", 0, 0.3903, 0.5786]]}}, "notes_on_the_results": {"notes": ["Through its 6 S, Ho shares edges with 2 Ho and 4 Be, and corners with 2 Ho (Ho–S–Ho 151°). Through its 4 S, Be shares edges with 4 Ho, and corners with 2 Be (Be–S–Be 111°). That count leaves out Cs.", "No moments survive from a start with parallel spins.", "The band gap is indirect, from Γ to the zone-boundary point k = (0, 1, 0). The least direct gap lies at the zone-boundary point k = (0, 1, 0). Here k is in the reciprocal axes of the conventional cell."], "on_the_method": {"known_error": "On compounds with a large volume per atom in our tests, it missed measured formation enthalpies by 0.06 eV per atom and volumes by 1.7% on average. Its competing phases and elements may have used any of our builds. Put on one zero, their energies agreed within 0.13 meV per atom in nine of ten, but about one magnetic run in fifty ended in another state."}}, "run_times": {"relaxation_and_ground_state": ["The learned potential PET-OMat, first guess at the structure, which DFT may not use (12 atoms): 10 s on 4 vCPUs (AMD EPYC).", "Our DFT code, r²SCAN+rVV10 single point, 2 runs (12 atoms): 20 s (48 k-points, spin-polarised) and 20 s (120 k-points) on 4 vCPUs (Intel Xeon).", "Our DFT code, r²SCAN+rVV10 relaxation (12 atoms, 48 k-points, 5 steps): 15 s on 16 vCPUs (Intel Xeon).", "Our DFT code, r²SCAN+rVV10 single point with band energies (12 atoms, 48 k-points, bands at 66 k-points): 11 s on 16 vCPUs (Intel Xeon).", "Our DFT code, r²SCAN+rVV10 single point with band energies (12 atoms, 48 k-points, bands at 17 k-points): 24 s on 4 vCPUs (Intel Xeon).", "Together these used 12 vCPU-minutes."]}}